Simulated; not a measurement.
{"formula": "Ba4PbTeBr2", "space_group": "P2/m", "property": "relaxed structure and formation energy", "method": {"name": "r²SCAN+rVV10", "program": "our DFT code"}, "notes": ["A learned potential took the relaxation's first steps, and DFT finished it. No distortion of lower symmetry was looked for, except any that an order of spins or orbitals brings, so the crystal may be unstable against one.", "The hull is built from a list of measured and predicted phases of these elements, in the same method. Most of those were relaxed by a learned potential and then loosely by DFT, which in a few left the potential's cell as it was.", "Without spin–orbit coupling, which lowers free atoms of Tl, Pb, Bi and Po, the cohesive energy is too high.", "A label such as Ba1 counts that element's sites, in the structure's order.", "The formation energy is relative to bcc Ba, fcc Pb, trigonal Te and solid Br₂.", "Our list of phases has no other structure of this formula, so none was compared."], "caution": "Some of these results are doubtful; see the notes after them.", "structure": {"cell": {"a": 8.172, "b": 4.995, "c": 8.688, "beta": 110.67}, "sites": [["Ba", "2m", 0.2423, 0, 0.7566], ["Ba", "2n", 0.243, 0.5, 0.2417], ["Pb", "1a", 0, 0, 0], ["Te", "1f", 0, 0.5, 0.5], ["Br", "1e", 0.5, 0.5, 0], ["Br", "1g", 0.5, 0, 0.5]], "relaxed_in": "r²SCAN+rVV10", "before_relaxation": {"source": "a calculated one from the Alexandria database", "space_group": "P2/m", "cell": {"a": 8.479, "b": 5.021, "c": 8.766, "beta": 110.15}, "sites": [["Ba", "2m", 0.2355, 0, 0.7551], ["Ba", "2n", 0.238, 0.5, 0.2407], ["Pb", "1a", 0, 0, 0], ["Te", "1f", 0, 0.5, 0.5], ["Br", "1e", 0.5, 0.5, 0], ["Br", "1g", 0.5, 0, 0.5]]}}, "values": {"formation_energy_eV_per_atom": -1.714, "energy_above_hull_meV_per_atom": 53, "cohesive_energy_eV_per_atom": 3.9, "band_gap_eV": 0.0, "states_at_fermi_level_per_eV_per_atom": 0.22, "unenhanced_sommerfeld_coefficient_mJ_per_K2_per_mol_of_atoms": 0.51, "density_g_per_cm3": 5.22, "volume_Å3_per_atom": 41.47, "magnetic_order": "none", "formation_energy_with_spin_orbit_eV_per_atom": -1.724, "band_gap_with_spin_orbit_eV": 0.0, "states_at_fermi_level_with_spin_orbit_per_eV_per_atom": 0.26, "dimensions_of_bonding": 3, "is_polar": false, "nearest_neighbours_Å": {"Ba–Pb": 3.37, "Ba–Br": 3.45, "Ba–Te": 3.47}, "neighbours": {"Ba1": "1 Pb at 3.37 Å, 3 Br (2 at 3.46 and 1 at 3.57 Å) and 2 Te at 3.47 Å", "Ba2": "2 Pb at 3.41 Å, 3 Br (1 at 3.45 and 2 at 3.52 Å) and 1 Te at 3.48 Å", "Pb": "6 Ba (2 at 3.37 and 4 at 3.41 Å) [octahedron, angles 86 to 94°]", "Te": "6 Ba (4 at 3.47 and 2 at 3.48 Å)", "Br1": "6 Ba (2 at 3.45 and 4 at 3.46 Å)", "Br2": "6 Ba (4 at 3.52 and 2 at 3.57 Å)"}, "lowest_mixture_of_other_formulas": [{"formula": "BaBr2", "space_group": "Pnma", "share_of_atoms": 0.375, "formation_energy_eV_per_atom": -2.556, "structure_is_from": "the Materials Project"}, {"formula": "Ba2Pb", "space_group": "Pnma", "share_of_atoms": 0.375, "formation_energy_eV_per_atom": -0.746, "structure_is_from": "the Materials Project"}, {"formula": "BaTe", "space_group": "Fm-3m", "share_of_atoms": 0.25, "formation_energy_eV_per_atom": -2.114, "structure_is_from": "the Materials Project"}], "energy_above_that_mixture_meV_per_atom": 53}, "notes_on_the_results": {"notes": ["The values with spin–orbit coupling rest on a further run, with no atom moved. All the others leave it out. In our tests on six compounds, our DFT code and VASP differed by 0.01 eV per atom on average in the coupling's effect on the formation energy. The coupling's change in the states at the Fermi level is only rough, above all near a band's edge, since its tetrahedra aren't corrected for the bands' curvature. The states vary steeply with energy near the Fermi level, so their average can be far from the density at that level itself.", "The states at the Fermi level are averaged over about 0.1 eV. Its bands overlap so little that this average may be what gives it most of them, so they and the Sommerfeld coefficient are only rough.", "Through its 2 Te and 3 Br, Ba1 shares edges with 8 Ba, and corners with 9 Ba (Ba–Te/Br–Ba 85 to 180°). Through its 1 Te and 3 Br, Ba2 shares edges with 5 Ba, and corners with 10 Ba (Ba–Te/Br–Ba 85 to 180°). That count leaves out Pb.", "No lower state came from starting with parallel or opposed spins.", "It has no gap, as the valence and conduction bands overlap, by at least 0.18 eV.", "With spin–orbit coupling it has no gap, as the valence and conduction bands overlap by at least 0.19 eV. Without it there is none, as they overlap by at least 0.18 eV. The two overlaps come from different k-points, so a change in them needn't all be the coupling's."], "on_the_method": {"known_error": "On compounds with a large volume per atom in our tests, it missed measured formation enthalpies by 0.06 eV per atom and volumes by 1.7% on average. Its competing phases and elements may have used any of our builds. Put on one zero, their energies agreed within 0.13 meV per atom in nine of ten, but about one magnetic run in fifty ended in another state."}}, "run_times": {"relaxation_and_ground_state": ["The learned potential PET-MAD, first guess at the structure, which DFT may not use (8 atoms): 12 s on 4 vCPUs (Intel Xeon).", "Our DFT code, r²SCAN+rVV10 single point, 4 runs (8 atoms): from 11 s (96 k-points, light settings) to 30 s (32 k-points, spin-polarised) on 4 vCPUs (Intel Xeon), summing to 79 s.", "Our DFT code, r²SCAN+rVV10 single point, 6 runs (spin-polarised, light settings): from 7 s (16 atoms, 56 k-points) to 17 s (16 atoms, 60 k-points) on 16 vCPUs, summing to 71 s.", "Our DFT code, r²SCAN+rVV10 relaxation, 2 runs (8 atoms): 15 s (270 k-points, 6 steps) and 21 s (120 k-points, 8 steps) on 16 vCPUs.", "Our DFT code, r²SCAN+rVV10 single point with band energies, 2 runs (8 atoms, 140 k-points): 10 s (bands at 32 k-points) and 18 s (bands at 216 k-points) on 16 vCPUs (Intel Xeon).", "Our DFT code, r²SCAN+rVV10 single point with density of states (8 atoms, 54 k-points, 432-point k-mesh for the density of states): 11 s on 16 vCPUs (Intel Xeon).", "Our DFT code, r²SCAN+rVV10+SOC single point with density of states (8 atoms, 54 k-points, 432-point k-mesh for the density of states): 33 s on 16 vCPUs (Intel Xeon).", "Our DFT code, r²SCAN+rVV10+SOC single point with band energies (8 atoms, 54 k-points, bands at 12 k-points): 15 s on 16 vCPUs (Intel Xeon).", "Together these used 58 vCPU-minutes."]}}